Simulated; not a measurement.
{"formula": "Pd6Bi2P", "space_group": "Fm-3m", "property": "optical response and colour of a metal", "method": {"name": "r²SCAN", "program": "dft", "known_error": "In our tests on 21 metals, its reflectance near 633 nm missed the measured one by 4 percentage points in the median, but by 19 to 28 in copper, TiN and AuAl₂, and in an earlier test by 38 in VN."}, "notes": ["The spectrum is that of independent particles, without local fields or spin–orbit coupling. The free electrons' damping isn't calculated, but taken as 0.1 eV. The transitions between bands are smeared by 0.1 eV, and their lifetimes, which would smooth peaks and dips, are left out.", "A reflectance is a flat surface's at normal incidence, and the colour is that of its mirror reflection in daylight. They and ε are means over polarisations. The film is free-standing and has that mean ε, and the sunlight is AM1.5G. The sphere is far smaller than the wavelength, and a value for a range is a mean over photon energy.", "The lowest plasmon is taken as the first energy at which ε₁ rises through zero with an ε₂ under 2, or under 5 if that zero is sharp. The strongest peak of energy loss can lie far higher. Over 8 eV ε₁ often grazes zero, so the plasmon can be many eV wide, and another zero could have counted. Its energy hasn't been tested against measurement."], "structure": {"cell": {"a": 8.617}, "sites": [["Pd", "24e", 0.2645, 0, 0], ["Bi", "8c", 0.25, 0.25, 0.25], ["P", "4a", 0, 0, 0]], "relaxed_in": "r²SCAN", "starting_structure": "a calculated one from the Alexandria database"}, "values": {"unscreened_plasma_energy_of_free_electrons_eV": 4.33, "lowest_plasmon_eV": 12.6, "interband_onset_eV": null, "reflectance_percent": {"450 nm": 60, "550 nm": 59, "633 nm": 59, "650 nm": 59}, "permittivity_at_633_nm": {"ε1": -3.0, "ε2": 24}, "interband_ε2": {"0.5 eV": 58, "0.75 eV": 64, "1 eV": 47, "1.25 eV": 39, "1.5 eV": 27, "2 eV": 24, "3 eV": 11, "5 eV": 8.5}, "plasmonic_quality_−ε1/ε2_at_633_nm": 0.13, "colour_CIELAB": {"L*": 82, "a*": 0, "b*": 0, "C*": 1}, "sunlight_absorbed_by_an_opaque_piece_percent": 37, "daylight_through_a_10_nm_film_percent": 20, "absorption_of_a_small_sphere_in_water_um2_per_um3": {"400 to 700 nm": 15, "700 to 1350 nm": 4.5}, "mean_interband_ε2_from_800_to_2500_nm": 48}, "ground_state": {"method": "r²SCAN", "program": "dft", "energy_above_hull_meV_per_atom": 64, "magnetic_order": "none"}, "notes_on_the_results": {"notes": ["The mean ε₁ first rises through zero at 0.53 eV, but with an ε₂ of 74 that is too damped to count as a plasmon. The lowest zero that is sharp, or has little loss, is the plasmon at 12.60 eV.", "Up to 8 eV, the mean ε₂ of the transitions between bands has a local peak of 65 at 0.7 eV. It is already over 1 at 0.3 eV, the lowest energy that is looked at, so no onset is given. A clear window, in which it stays under 1 just above the plasmon, is looked for only where the plasmon lies under 5 eV.", "The absorption of a small sphere of it in water has no strong, clear peak between 0.5 and 5 eV, but rises to 58 μm² per μm³ by 5 eV. The sphere's plasmon needs ε₁ near −3.5 and a small ε₂."]}, "run_times": {"this_property": ["r²SCAN single point with independent-particle optics (9 atoms, 7×7×7 k-mesh, 152 bands, k·p interpolation between the k-points): 59 s on 4 vCPUs (Intel Xeon)."]}}